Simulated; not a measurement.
{"formula": "CdS", "space_group": "P6_3mc", "property": "relaxed structure and ground state", "method": {"name": "AM05", "program": "VASP 6.6.1", "in_general": "The crystal is relaxed with density functional theory in VASP, a plane-wave PAW code, using AM05, a GGA functional, with spin. DFT starts from a learned potential's guess (PET-MAD or PET-OMat) where that lies near the starting structure, and from the starting structure too where the guess goes far. A few collinear magnetic orders are tried wherever a moment survives, and the relaxation keeps the starting symmetry unless such an order lowers it. All this is at 0 K, for perfectly ordered crystals, without zero-point energy, spin–orbit coupling, a Hubbard U or long-range dispersion forces. VASP gives the energies, forces and stresses, and our own optimiser moves the atoms and the cell, with the stress corrected for the finite cutoff."}, "values": {"volume_Å3_per_atom": 24.94, "density_g_per_cm3": 4.81, "band_gap_eV": 1.19, "least_direct_gap_eV": 1.19, "magnetic_order": "none"}, "structure": {"cell": {"a": 4.137, "c": 6.73}, "sites": [["Cd", "2b", "1/3", "2/3", 0], ["S", "2b", "1/3", "2/3", 0.3765]], "relaxed_in": "AM05", "starting_structure": "a measured one from the Crystallography Open Database", "before_relaxation": {"space_group": "P6_3mc", "cell": {"a": 4.15, "c": 6.737}, "sites": [["Cd", "2b", "1/3", "2/3", 0], ["S", "2b", "1/3", "2/3", 0.375]]}}, "measured": ["Measured at an unlisted temperature: a = 4.150 Å and c = 6.737 Å (Ulrich and Zachariasen, Zeitschrift für Kristallographie, 1925; COD 1011054). Cells that old were often given in kX units, and so may be 0.2% too short. The relaxed volume is 0.7% smaller. In the measured cell, the relaxed fractional coordinates put every atom within 0.01 Å of its measured place."], "notes_on_the_results": {"notes": ["Relaxed CdS: space group P6_3mc, 4 atoms in the primitive cell, 24.94 Å³ per atom, 4.81 g/cm³", "Neighbours: Cd has 4 S at 2.53 Å [CdS₄ tetrahedron]. S has 4 Cd at 2.53 Å.", "Elemental S couldn't be calculated in AM05, so there is no formation energy.", "Magnetism: no moments survive from a start with parallel spins.", "Band gap (AM05): 1.19 eV, direct, at Γ."]}, "run_times": {"this_calculation": ["VASP, AM05 single point, 2 runs (4 atoms): 18 s (75 k-points, spin-polarised, light settings) and 20 s (245 k-points) on 16 vCPUs (AMD EPYC).", "The learned potential PET-OMat, finite-difference Hessian to precondition DFT's relaxation (4 atoms): 8 s on 4 vCPUs (Intel Xeon).", "VASP, AM05 relaxation (4 atoms, 75 k-points, 3 steps): 36 s on 16 vCPUs (AMD EPYC).", "VASP, AM05 single point with band energies (4 atoms, 144 k-points, bands at 67 k-points): 25 s on 16 vCPUs (AMD EPYC).", "Together these used 27 vCPU-minutes."]}}